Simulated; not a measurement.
{"formula": "Ba2ZrSnO6", "space_group": "Fm-3m", "property": "large polarons", "method": {"name": "r²SCAN, by Fröhlich's model and Feynman's solution of it, from the band masses, the Born charges and the vibrations at Γ", "program": "dft", "known_error": "In our tests on six simple semiconductors and halides, the electrons' coupling lay within 20% of the value that follows from measurements in five (listed by Devreese, arXiv:cond-mat/0004497) and was half of it in CuCl (whose measured phonon we took from memory), and holes, edges of d or f bands and compounds of Pb, Bi or Po weren't tested."}, "notes": ["Spin–orbit coupling is left out. Where an edge is made of the levels of Sn, other than s levels, it can change that carrier's mass severalfold, and the other values change with the mass.", "Masses are in electron masses, at the polar phonons' energy from each band edge, and α is the Fröhlich coupling. The model leaves out short-range forces, which can trap a carrier whatever its α.", "The remaining notes are on the crystal's structure and ground state.", "The gap in r²SCAN is typically 20 to 30% too narrow, by our tests."], "values": {"electron_frohlich_coupling": 1.95, "electron_polaron_binding_meV": 128, "electron_polaron_mass_m_e": 0.67, "hole_frohlich_coupling": 3.91, "hole_polaron_binding_meV": 264, "hole_polaron_mass_m_e": 5.0, "mean_longitudinal_polar_phonon_meV": 64}, "structure": {"cell": {"a": 8.332}, "sites": [["Ba", "8c", 0.25, 0.25, 0.25], ["Zr", "4a", 0, 0, 0], ["Sn", "4b", 0.5, 0.5, 0.5], ["O", "24e", 0.2514, 0, 0]], "relaxed_in": "r²SCAN", "starting_structure": "a calculated one from the Materials Project"}, "ground_state": {"method": "r²SCAN", "program": "dft", "energy_above_hull_meV_per_atom": 0, "magnetic_order": "none"}, "notes_on_the_results": {"notes": ["ε∞ is 4.28 and ε₀ is 24.3, and 1/ε∞ − 1/ε₀, as a mean over directions, is 0.193. The longitudinal polar modes that screen most lie between 51 and 87 meV.", "Electrons, at X: the conductivity mass is 0.46, and α uses ⟨√m⟩² = 0.46. Summed over the polar modes, α is 1.95, and with a mean phonon of 64 meV the length √(ħ/2mω) is 11.4 Å. The polaron is bound by 128 meV, and its mass is 0.67.", "Holes, at Γ: the conductivity mass is 1.8, and α uses ⟨√m⟩² = 1.8, over 3 bands. Summed over the polar modes, α is 3.91, and with a mean phonon of 64 meV the length √(ħ/2mω) is 5.7 Å. The polaron is bound by 264 meV, and its mass is 5.0. The bands' mixing, which is left out, would make the polaron heavier. By direction and band, the masses run from about 0.85 to 15 or more, so one mass stands for them only roughly. So heavy a carrier, with so short a length, may really be a small polaron, which this model doesn't describe. At 0.75 Å⁻¹ from this edge the band is still within 0.05 eV of it, where even the heaviest fitted mass would put it 0.14 eV away. So the band is flatter along that way than the model takes it to be, or has another valley there, and these carriers' values are rough."]}, "run_times": {"this_property": ["r²SCAN DFPT Γ-point phonons, permittivity and Born charges with their ground state (10 atoms, 4×4×4 k-mesh, further k-points of its own for the field's response): 29 s on 4 vCPUs (AMD EPYC).", "r²SCAN single point with band energies, 2 runs (10 atoms, 4×4×4 k-mesh): 10 s (bands at 56 k-points) and 10 s (bands at 49 k-points) on 4 vCPUs (AMD EPYC).", "Together these used 3.3 vCPU-minutes."]}}